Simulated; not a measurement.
{"material": "amorphous SiO₂/largely crystalline HfO₂ with an oxide layer of 75% Al and 25% Ba", "family": "dipole layers between amorphous silica and largely crystalline hafnia", "design": {"dopant": "Ba", "codopant": "Al", "share": 75}, "added_cations_1e14_per_cm2": {"Al": 5.44, "Ba": 1.81}, "method": "Learned potentials made this structure. NEP89 quenched the two films, and PET-MAD relaxed them, and then, with every mass set to 25 u, melted the middle of the stack at 5000 K, held it at 3200 K for 4.5 ps, cooled it to 1400 K in 9 ps and then to 100 K, and relaxed it. r²SCAN at 500 eV (PAW, Γ point, dipole correction) then relaxed it for up to 12 steps, towards 0.12 eV/Å. Atoms tagged 0 stayed where the potentials put them, and those tagged 2 moved as one body. The undoped stacks' and crystalline oxides' values were calculated beforehand in the DFT code, with the same PAW files. A threshold shift is the vacuum step of a blank, which is the same stack with a layer of HfO₂, less this stack's.", "check_against_measurements": "This method missed its check: for six elements, differences between mean shifts were 0.32 V off, where 0.25 was allowed and predicting no change gives 0.44. That supports a large change's direction, and not its size. The other quantities are unchecked. Measured with Al alone, in other stacks: +40 mV for each 10¹⁴/cm² (Suarez-Segovia et al., IEEE Electron Device Letters), and +0.12 V for 0.56 nm of its oxide (Zheng et al., IEEE Transactions on Electron Devices, 2022). No measured shift was compared for Ba.", "limits": "There is no silicon channel, gate metal or fixed charge, and the layer was put at the interface by hand. The potentials have no explicit long-range electrostatics. PET-MAD's energies favour large dipoles more than r²SCAN's do, so it probably exaggerates differences between layers. The slab's free faces can set its gap. The melt's height is fixed by an assumed volume for each oxide, which the added thickness mostly repeats.", "note": "This is one small glass. Its step scatters from glass to glass by 0.6 to 1.2 V, depending on the layer, so only the mean of many is a prediction. A state's shares are as the DFT code divides it among the atoms, and another division would give other shares.", "zero_of_the_shifts": "The blank only adds HfO₂ to HfO₂, which should shift nothing, yet its vacuum step lies 0.26 ± 0.05 V from that of the stack with no layer, for an unknown cause. So the zero of these shifts is unsure by about that much, and those from the blank were mostly more negative than the measured ones.", "threshold_shift_of_all_cells_V": {"mean": -0.43, "standard_error": 0.08, "cells": 127, "mean_from_the_stack_with_no_layer": -0.165}, "r2SCAN": {"vacuum_step_hafnia_less_silica_eV": 0.023, "slab_gap_eV": 3.985, "highest_filled_state_shares": {"O": 0.95, "Si": 0.0, "Hf": 0.05, "Al": 0.0, "Ba": 0.0}, "lowest_empty_state_shares": {"O": 0.61, "Si": 0.11, "Hf": 0.16, "Al": 0.01, "Ba": 0.11}, "threshold_shift_V": -0.819, "largest_force_left_eV_per_angstrom": 0.12, "dopants": {"Al": {"effective_coordination_number": 4.39, "oxygen_bond_angstrom": 1.814, "share_of_its_oxygens_on_Si": 0.27, "share_of_its_oxygens_on_Hf": 0.73}, "Ba": {"effective_coordination_number": 4.94, "oxygen_bond_angstrom": 2.689, "share_of_its_oxygens_on_Si": 0.4, "share_of_its_oxygens_on_Hf": 0.7}}, "Si_O_Si_bridges": 42, "oxygens_on_one_Si": 12, "O_O_bonds": 0}, "structure_from_the_learned_potentials": {"cell_angstrom": [10.5, 10.5, 29.0], "elements": "O Si O O Si O O O Si O O O Si Si O O Si O O Si Si Si O O O O O O O Si Si O O Si O Si Si O Si O O O O O O O Si O O Si O Si O Si O Si O O O Si O O O Si O O Si Si O O O O O O Hf O O Hf O Hf O Hf O O Hf O O O O O O Hf O O Hf Hf O O Hf O Hf O O O O O O Hf Hf Hf O Hf O Hf Hf O Hf O O O O Hf O O O Hf Hf O O Hf O O O Hf O O Hf O O O Hf O O O O O O Al O O O Al Al Al Al Ba O Ba O O O O Al", "tags": "1110100111100111100000000110110111001101000010001111101001101001000010112221222212112121221121211111221121111122211211221122122112221211122212211111111111111111111", "positions_angstrom": [[10.418, 6.073, 12.522], [7.707, 9.118, 11.64], [5.956, 6.162, 9.276], [5.727, 4.44, 7.437], [2.744, 8.308, 10.91], [9.86, 3.636, 6.038], [4.069, 10.345, 7.776], [9.015, 9.582, 10.701], [1.659, 2.249, 13.27], [6.973, 3.999, 9.918], [6.333, 8.893, 15.37], [3.89, 1.062, 5.434], [5.192, 7.603, 6.222], [6.096, 1.204, 11.204], [0.832, 4.876, 10.211], [3.254, 5.676, 9.172], [1.659, 6.004, 9.381], [2.062, 2.992, 5.786], [9.553, 6.292, 6.196], [6.739, 4.906, 8.595], [4.602, 10.347, 6.231], [10.162, 10.208, 6.664], [0.714, 2.523, 7.974], [4.682, 3.587, 5.35], [3.867, 2.398, 7.692], [8.721, 0.084, 14.864], [2.149, 1.051, 12.296], [0.279, 1.008, 5.866], [8.974, 2.408, 9.23], [8.449, 8.616, 9.474], [3.622, 2.554, 6.073], [1.624, 7.267, 10.398], [5.088, 1.979, 12.157], [7.122, 1.221, 18.788], [6.201, 0.14, 6.399], [4.479, 6.776, 9.065], [3.282, 7.908, 14.0], [0.54, 1.352, 10.391], [4.22, 1.172, 8.718], [3.076, 1.453, 9.812], [7.399, 4.626, 5.462], [4.439, 8.884, 5.524], [8.222, 4.952, 7.909], [5.248, 6.187, 5.427], [5.585, 1.178, 9.62], [1.017, 6.368, 7.903], [5.783, 4.693, 5.845], [9.318, 7.638, 8.531], [2.094, 6.866, 14.422], [0.142, 4.686, 11.701], [2.158, 9.698, 10.392], [1.996, 0.75, 10.743], [0.591, 1.694, 14.322], [8.778, 4.847, 6.362], [6.477, 10.17, 11.664], [7.301, 9.563, 6.901], [8.658, 9.953, 6.122], [1.019, 3.59, 12.533], [4.75, 7.242, 13.993], [10.303, 7.266, 7.287], [7.538, 1.958, 11.351], [10.142, 0.188, 8.218], [4.367, 7.405, 7.592], [8.221, 3.096, 10.47], [7.586, 9.566, 8.504], [0.325, 8.695, 6.633], [10.347, 1.604, 8.985], [0.586, 2.57, 6.358], [9.138, 4.067, 11.399], [6.732, 8.081, 6.499], [8.974, 7.772, 15.365], [4.181, 7.869, 10.24], [8.777, 9.427, 21.636], [5.278, 6.704, 21.835], [1.779, 8.179, 23.221], [10.183, 5.604, 20.084], [3.52, 1.783, 23.645], [0.024, 0.342, 22.115], [5.271, 4.175, 21.638], [0.025, 5.591, 22.122], [4.986, 8.256, 17.426], [5.28, 8.178, 23.226], [3.515, 5.381, 20.009], [3.51, 2.866, 19.747], [7.026, 0.34, 22.122], [7.106, 8.205, 19.495], [7.024, 1.78, 23.65], [4.699, 2.982, 17.527], [0.028, 9.474, 23.588], [1.776, 6.704, 21.833], [0.125, 8.351, 19.586], [8.595, 4.406, 19.236], [1.774, 1.455, 21.829], [0.605, 0.241, 16.699], [8.772, 2.927, 23.226], [1.932, 9.206, 19.504], [3.699, 8.08, 19.728], [4.194, 6.001, 16.233], [5.688, 4.424, 16.446], [3.271, 0.396, 16.96], [1.772, 2.926, 23.222], [7.031, 9.474, 23.598], [1.999, 5.399, 18.021], [10.269, 3.228, 19.158], [3.527, 7.034, 23.645], [5.483, 3.904, 14.491], [3.539, 0.2, 19.621], [5.182, 4.008, 19.565], [0.047, 1.383, 18.284], [3.612, 6.659, 18.216], [0.024, 1.779, 23.646], [3.526, 5.591, 22.12], [8.777, 6.705, 21.834], [5.039, 10.311, 16.128], [1.79, 4.048, 19.448], [8.775, 1.457, 21.833], [0.136, 7.225, 14.202], [8.851, 6.332, 18.196], [3.53, 9.476, 23.596], [0.029, 7.032, 23.649], [0.582, 0.362, 19.808], [8.953, 7.5, 19.852], [5.283, 9.425, 21.64], [5.276, 1.453, 21.836], [6.92, 2.784, 19.292], [8.779, 8.178, 23.223], [7.025, 5.59, 22.123], [1.837, 2.481, 17.995], [2.141, 8.414, 17.616], [3.525, 0.341, 22.119], [7.015, 4.222, 23.6], [1.782, 9.426, 21.635], [5.959, 0.421, 17.877], [5.272, 2.928, 23.224], [6.849, 0.265, 20.062], [7.726, 4.264, 17.124], [5.446, 9.219, 19.375], [8.766, 4.177, 21.642], [7.029, 7.03, 23.65], [1.772, 4.175, 21.639], [8.578, 5.986, 16.321], [0.017, 4.222, 23.596], [3.521, 4.226, 23.596], [7.085, 5.344, 20.099], [3.419, 9.11, 15.131], [2.905, 8.404, 12.499], [6.726, 6.16, 15.547], [3.448, 1.661, 18.328], [8.003, 8.452, 13.058], [0.795, 9.172, 14.761], [8.568, 1.149, 18.117], [2.033, 9.609, 16.294], [7.944, 9.084, 14.734], [10.409, 0.234, 15.03], [5.386, 7.361, 15.766], [6.471, 5.796, 12.747], [3.024, 2.734, 13.986], [2.053, 4.422, 15.688], [10.245, 5.585, 15.313], [5.342, 5.477, 18.256], [5.327, 1.148, 14.848], [7.434, 7.86, 10.561], [4.766, 2.417, 13.826]]}, "structure_after_r2SCAN": {"cell_angstrom": [10.5, 10.5, 29.0], "elements": "O Si O O Si O O O Si O O O Si Si O O Si O O Si Si Si O O O O O O O Si Si O O Si O Si Si O Si O O O O O O O Si O O Si O Si O Si O Si O O O Si O O O Si O O Si Si O O O O O O Hf O O Hf O Hf O Hf O O Hf O O O O O O Hf O O Hf Hf O O Hf O Hf O O O O O O Hf Hf Hf O Hf O Hf Hf O Hf O O O O Hf O O O Hf Hf O O Hf O O O Hf O O Hf O O O Hf O O O O O O Al O O O Al Al Al Al Ba O Ba O O O O Al", "tags": "1110100111100111100000000110110111001101000010001111101001101001000010112221222212112121221121211111221121111122211211221122122112221211122212211111111111111111111", "positions_angstrom": [[10.461, 5.936, 12.516], [7.618, 9.022, 11.614], [5.947, 6.148, 9.264], [5.727, 4.44, 7.437], [2.743, 8.252, 10.924], [9.86, 3.636, 6.038], [4.069, 10.345, 7.776], [8.966, 9.517, 10.738], [1.678, 2.12, 13.262], [6.978, 3.981, 9.907], [6.406, 8.709, 15.383], [3.89, 1.062, 5.434], [5.192, 7.603, 6.222], [6.094, 1.153, 11.16], [0.867, 4.802, 10.191], [3.264, 5.661, 9.156], [1.666, 5.964, 9.377], [2.062, 2.992, 5.786], [9.553, 6.292, 6.196], [6.739, 4.906, 8.595], [4.602, 10.347, 6.231], [10.162, 10.208, 6.664], [0.714, 2.523, 7.974], [4.682, 3.587, 5.35], [3.867, 2.398, 7.692], [8.834, -0.168, 14.736], [2.137, 0.912, 12.29], [0.279, 1.008, 5.866], [8.96, 2.386, 9.192], [8.43, 8.596, 9.471], [3.622, 2.554, 6.073], [1.626, 7.204, 10.416], [5.08, 1.923, 12.103], [7.2, 0.999, 18.736], [6.201, 0.14, 6.399], [4.479, 6.776, 9.065], [3.37, 7.719, 13.974], [0.544, 1.322, 10.38], [4.22, 1.172, 8.718], [3.072, 1.398, 9.813], [7.399, 4.626, 5.462], [4.439, 8.884, 5.524], [8.222, 4.952, 7.909], [5.248, 6.187, 5.427], [5.603, 1.188, 9.574], [1.017, 6.368, 7.903], [5.783, 4.693, 5.845], [9.318, 7.638, 8.531], [2.22, 6.63, 14.356], [0.177, 4.566, 11.677], [2.136, 9.63, 10.39], [1.987, 0.682, 10.731], [0.657, 1.538, 14.345], [8.778, 4.847, 6.362], [6.423, 10.112, 11.595], [7.301, 9.563, 6.901], [8.658, 9.953, 6.122], [1.024, 3.442, 12.498], [4.842, 7.07, 13.957], [10.303, 7.266, 7.287], [7.537, 1.903, 11.316], [10.142, 0.188, 8.218], [4.367, 7.405, 7.592], [8.212, 3.053, 10.445], [7.586, 9.566, 8.504], [0.325, 8.695, 6.633], [10.347, 1.604, 8.985], [0.586, 2.57, 6.358], [9.162, 3.984, 11.369], [6.732, 8.081, 6.499], [9.017, 7.53, 15.236], [4.175, 7.866, 10.224], [8.87, 9.181, 21.597], [5.37, 6.458, 21.796], [1.871, 7.932, 23.182], [10.263, 5.374, 20.039], [3.612, 1.537, 23.606], [0.117, 0.096, 22.076], [5.363, 3.929, 21.599], [0.117, 5.345, 22.082], [5.062, 8.038, 17.416], [5.372, 7.932, 23.186], [3.615, 5.139, 19.974], [3.598, 2.626, 19.71], [7.118, 0.094, 22.083], [7.187, 7.989, 19.457], [7.116, 1.534, 23.611], [4.772, 2.774, 17.462], [0.12, 9.228, 23.549], [1.868, 6.458, 21.794], [0.21, 8.117, 19.558], [8.7, 4.196, 19.199], [1.867, 1.208, 21.79], [0.679, 0.021, 16.665], [8.864, 2.681, 23.187], [2.018, 8.97, 19.477], [3.775, 7.843, 19.712], [4.264, 5.804, 16.206], [5.776, 4.225, 16.428], [3.338, 0.184, 16.926], [1.865, 2.68, 23.183], [7.123, 9.228, 23.559], [2.081, 5.179, 18.022], [10.353, 2.993, 19.137], [3.62, 6.788, 23.606], [5.562, 3.722, 14.458], [3.625, -0.035, 19.571], [5.267, 3.778, 19.534], [0.119, 1.164, 18.255], [3.7, 6.434, 18.202], [0.117, 1.533, 23.607], [3.618, 5.345, 22.081], [8.869, 6.459, 21.795], [5.104, 10.132, 16.081], [1.873, 3.807, 19.428], [8.867, 1.211, 21.793], [0.259, 7.0, 14.223], [8.94, 6.14, 18.15], [3.622, 9.23, 23.557], [0.121, 6.786, 23.61], [0.673, 0.135, 19.754], [9.03, 7.291, 19.832], [5.375, 9.179, 21.601], [5.368, 1.207, 21.797], [6.998, 2.561, 19.223], [8.871, 7.932, 23.183], [7.117, 5.344, 22.084], [1.91, 2.262, 17.959], [2.218, 8.18, 17.584], [3.617, 0.094, 22.08], [7.108, 3.976, 23.56], [1.874, 9.179, 21.596], [6.04, 0.225, 17.812], [5.364, 2.682, 23.185], [6.928, 0.048, 20.012], [7.824, 4.052, 17.06], [5.524, 8.994, 19.343], [8.859, 3.931, 21.602], [7.122, 6.784, 23.611], [1.865, 3.929, 21.6], [8.663, 5.769, 16.295], [0.11, 3.976, 23.556], [3.613, 3.979, 23.557], [7.182, 5.102, 20.055], [3.508, 8.884, 15.133], [2.956, 8.297, 12.506], [6.792, 5.977, 15.555], [3.52, 1.441, 18.291], [7.82, 8.284, 12.998], [0.902, 8.953, 14.754], [8.647, 0.908, 18.064], [2.111, 9.39, 16.281], [7.988, 8.867, 14.67], [10.501, 0.022, 14.994], [5.446, 7.177, 15.765], [6.553, 5.616, 12.803], [3.061, 2.624, 13.922], [2.143, 4.192, 15.74], [10.382, 5.392, 15.342], [5.438, 5.253, 18.224], [5.318, 0.94, 14.75], [7.377, 7.816, 10.48], [4.792, 2.272, 13.792]]}, "run_times": ["melt and quench of 2 cells with the learned potential PET-MAD, 64 runs (163 atoms): 2,420 to 5,878 s each on 4 vCPUs (AMD EPYC, Intel Xeon).", "r²SCAN relaxation, 127 runs (163 atoms): 106 to 1,000 s each on 16 vCPUs (AMD EPYC, Intel Xeon).", "HSE06 single point, 4 runs (163 atoms): 404 to 1,352 s each on 16 vCPUs (AMD EPYC, Intel Xeon)."]}